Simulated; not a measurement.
{"formula": "LaB2C2", "space_group": "P4/mbm", "property": "Seebeck coefficient against doping and temperature", "of": {"carriers": "holes"}, "method": {"name": "Boltzmann equation at a constant relaxation time, on r²SCAN's bands with spin–orbit coupling", "program": "The DFT code and BoltzTraP2 26.3.1", "known_error": "In our tests on six undoped semimetals at 300 K, it had the wrong sign in four, and missed the measured coefficients by 9 to 177 μV/K. In later tests with the DFT code on ScAs and WSi₂, whose bands overlap by over 1 eV, it had the right signs, and missed their small coefficients by up to 7 μV/K. Our only test on a doped crystal whose bands overlap by over 0.1 eV in r²SCAN was Cu₃SbSe₄, which is really a semiconductor, and there it missed measured coefficients by up to 340 μV/K."}, "notes": ["Each mass is that of one parabolic band with as many holes and the same conductivity or Seebeck coefficient. Those are of the holes alone, and count the undoped crystal's own among them. The Seebeck mass is null where no such band was found.", "The values without an axis are for grains of all orientations side by side.", "While one sign of carrier conducts, the coefficient depends on how the relaxation time changes with energy, and not on its length. The second set of values has scattering in proportion to the density of states, which in doped crystals missed measurements by more, nearly always falling short, and sometimes had the wrong sign. Among undoped semimetals it had the measured sign in CoSi, NbP, NbAs, TaAs and ScAs, but on r²SCAN's bands not in Fe₂VAl.", "Doping only moves the Fermi level in the static crystal's bands, which is crude at 10²¹ per cm³. Phonon drag and polarons are left out, and whether the crystal can be so doped or so heated isn't calculated."], "caution": "Some of these results are doubtful; see the notes after them.", "structure": {"cell": {"a": 5.39, "c": 4}, "sites": [["La", "2a", 0, 0, 0], ["B", "4h", 0.1379, 0.6379, 0.5], ["C", "4h", 0.339, 0.839, 0.5]], "relaxed_in": "r²SCAN", "starting_structure": "a measured one from the Crystallography Open Database"}, "values": {"net_doping_per_cm3": [1e+18, 1e+19, 1e+20, 1e+21], "seebeck_coefficient_microvolt_per_K": {"300 K": [-4, -4, -4, -4], "600 K": [-8, -8, -8, -8], "900 K": [-11, -11, -11, -12]}, "seebeck_coefficient_with_scattering_by_density_of_states_microvolt_per_K": {"300 K": [2, 2, 2, 1], "600 K": [3, 3, 3, 2], "900 K": [3, 3, 3, 1]}, "seebeck_coefficient_by_axis_microvolt_per_K": {"a": {"300 K": [-3, -3, -3, -4], "600 K": [-7, -7, -7, -7], "900 K": [-10, -10, -10, -11]}, "c": {"300 K": [-5, -5, -5, -4], "600 K": [-11, -11, -11, -10], "900 K": [-17, -17, -17, -16]}}, "conductivity_over_relaxation_time_1e18_per_ohm_m_s": {"300 K": [450, 450, 450, 430], "600 K": [450, 450, 450, 430], "900 K": [450, 450, 450, 430]}, "conductivity_over_relaxation_time_by_axis_1e18_per_ohm_m_s": {"a": {"300 K": [540, 540, 540, 530], "600 K": [540, 540, 540, 520], "900 K": [540, 540, 540, 520]}, "c": {"300 K": [260, 260, 260, 250], "600 K": [260, 260, 260, 250], "900 K": [270, 270, 260, 250]}}, "undoped_seebeck_coefficient_microvolt_per_K": {"300 K": -4, "600 K": -8, "900 K": -11}, "undoped_seebeck_coefficient_with_scattering_by_density_of_states_microvolt_per_K": {"300 K": 2, "600 K": 3, "900 K": 3}, "undoped_seebeck_coefficient_by_axis_microvolt_per_K": {"a": {"300 K": -3, "600 K": -7, "900 K": -10}, "c": {"300 K": -5, "600 K": -11, "900 K": -17}}, "undoped_conductivity_over_relaxation_time_1e18_per_ohm_m_s": {"300 K": 450, "600 K": 450, "900 K": 450}, "undoped_conductivity_over_relaxation_time_by_axis_1e18_per_ohm_m_s": {"a": {"300 K": 540, "600 K": 540, "900 K": 540}, "c": {"300 K": 260, "600 K": 260, "900 K": 270}}, "undoped_carriers_of_each_sign_per_cm3": {"300 K": 3.4e+21, "600 K": 3.4e+21, "900 K": 3.5e+21}, "fermi_level_below_the_valence_band_top_eV": {"300 K": [0.75, 0.75, 0.76, 0.82], "600 K": [0.75, 0.75, 0.76, 0.82], "900 K": [0.76, 0.76, 0.76, 0.82]}, "conductivity_mass_in_electron_masses": {"300 K": [0.47, 0.47, 0.47, 0.52], "600 K": [0.47, 0.47, 0.48, 0.52], "900 K": [0.48, 0.48, 0.48, 0.53]}, "seebeck_mass_in_electron_masses": {"300 K": [0.37, 0.37, 0.37, null], "600 K": [0.4, 0.4, 0.39, 0.34], "900 K": [0.43, 0.42, 0.42, 0.36]}, "overlap_of_these_bands_eV": 1.69}, "ground_state": {"method": "r²SCAN", "program": "dft", "energy_above_hull_meV_per_atom": 0, "magnetic_order": "none"}, "notes_on_the_results": {"notes": ["The undoped crystal's own electrons and holes change the coefficient by 10 μV/K or more up to 10²¹ per cm³ at 300 K, up to 10²¹ at 600 K and up to 10²¹ at 900 K, and the second set's often at heavier doping and lower temperature too. Those values, of which some even have their sign reversed, hang on the overlap, and on giving electrons and holes the same relaxation time. r²SCAN can close a real gap.", "The bands have an overlap of 1.69 eV, against an overlap of 1.65 eV without spin–orbit coupling. A narrow gap or an overlap can change much with the method, and these results with it. r²SCAN puts empty f bands too low and filled ones too high, so these results would be unreliable if the narrow f bands of La lay near a band edge, which this calculation doesn't tell.", "Within 0.3 eV of their top, the valence bands have maxima at a point near k = (0.5, 0.5, 0.25) (2 valleys) and at a point near k = (0.5, 0, 0.07) (4 valleys, 0.12 eV lower). Here k is in the reciprocal axes of the conventional cell. Valleys with a barrier of under 15 meV between them count as one.", "BoltzTraP2 interpolated the bands from 748 k-points that symmetry leaves distinct, and misses further points in and around the overlap by about 11 meV.", "If the real crystal has a gap, even HSE06 may leave it too narrow or closed, since the structure was relaxed without one, which can move the bonds that set it.", "The undoped values hang on the overlap, and the coefficient above all on the assumption that electrons and holes have the same relaxation time. At 300, 600 and 900 K the two sets disagree even in its sign, so the bands alone don't settle it.", "No doping that was calculated gives the coefficient the carriers' own sign, so they have no power factor."]}, "run_times": {"this_property": ["r²SCAN+SOC single point with band energies, 4 runs (10 atoms, 432 k-points): from 10 s (bands at 42 k-points) to 29 s (bands at 262 k-points) on 16 vCPUs (AMD EPYC), summing to 77 s.", "BoltzTraP2, band interpolation and Boltzmann transport (10 atoms, 10 bands, 748 irreducible k-points): 21 s on 4 vCPUs (AMD EPYC).", "BoltzTraP2, band interpolation and search for valleys (10 atoms, 10 bands, 748 irreducible k-points): 17 s on 4 vCPUs (AMD EPYC).", "Together these used 23 vCPU-minutes."]}}